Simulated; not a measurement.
{"formula": "RbCdAuS2", "space_group": "Pcca", "property": "refractive index and optical absorption", "method": {"name": "r²SCAN+rVV10 by independent particles, moved to HSE06's gap, without excitons, local fields, phonons or spin–orbit coupling", "program": "dft", "known_error": "In our tests on 54 crystals with direct gaps over 1.2 eV, it missed the refractive index measured below the gap by 3% on average, while Abbe numbers were about a quarter too high, and absorption near the edge was often only half the measured."}, "notes": ["If p, d or f levels of Au form a band edge, spin–orbit coupling mixes them, which can brighten a weak or forbidden transition, though not one that parity forbids, and can shrink the spread between polarisations.", "The onsets share the error of HSE06's gap. In our tests on 150 semiconductors to which it gave 1 to 4 eV, HSE06 missed the measured gap by 0.3 eV on average, and was up to about 1 eV too narrow in ionic ones.", "Coordinates of k are in the reciprocal axes of the conventional cell.", "The remaining notes are on the crystal's structure and ground state.", "The gap in r²SCAN+rVV10 is typically 20 to 30% too narrow, by our tests."], "caution": "Some of these results are doubtful; see the notes after them.", "structure": {"cell": {"a": 13.787, "b": 5.622, "c": 6.868}, "sites": [["Rb", "4c", 0, 0.2866, 0.25], ["Cd", "4d", 0.25, 0, 0.0903], ["Au", "4e", 0.25, 0.5, 0.3461], ["S", "8f", 0.1343, 0.2019, 0.8418]], "relaxed_in": "r²SCAN+rVV10", "starting_structure": "a measured one from the Crystallography Open Database"}, "values": {"refractive_index_at_long_wavelengths": 2.24, "electronic_permittivity": 5.0, "refractive_index_at_589_nm": 2.34, "refractive_index_at_589_nm_by_polarisation": {"along a": 2.32, "along b": 2.36, "along c": 2.35}, "birefringence_at_long_wavelengths": 0.037, "birefringence_at_589_nm": 0.036, "abbe_number": 15, "onset_of_direct_absorption_at_1_per_μm_eV": 3.66, "onset_above_band_gap_eV": 0.69, "onset_of_direct_absorption_at_10_per_μm_eV": 3.94, "direct_absorption_at_589_nm_per_μm": 0, "efficiency_of_an_ideal_solar_cell_0.5_μm_thick_by_direct_absorption_percent": 0.6}, "ground_state": {"method": "r²SCAN+rVV10", "program": "dft", "energy_above_hull_meV_per_atom": 3, "magnetic_order": "none"}, "notes_on_the_results": {"notes": ["Every transition is moved up by 0.64 eV, which makes the least direct gap 3.37 eV, as in HSE06. The band gap in HSE06 is 2.96 eV, and without phonons nothing is absorbed between the two.", "The transition across r²SCAN+rVV10's least direct gap, at a point near k = (0, 0.07, 0), is weak: its Kane energy 2|p|²/m is 0.02 eV, as a mean over polarisations (0.07 along a, 0.00 along b and 0.00 along c). The first transition at that point whose mean Kane energy is 1 eV or more lies 0.32 eV higher.", "Some polarisation reaches 1 per μm at 3.59 eV, and at 3.93 eV all of them do, a spread of 0.34 eV. By axis, it is first reached at 3.72 eV along a, 3.93 eV along b and 3.59 eV along c.", "Up to 10 eV, the mean ε₂, smoothed, has peaks of 7.9 at 5.0 eV and 7.4 at 6.9 eV.", "Sunlight (AM1.5G) offers 2.1 mA/cm² above the band gap of 2.96 eV, of which a film 500 nm thick on a mirror, with no reflection at its front, absorbs 0.3 by direct transitions. With only the radiative loss of a perfect absorber with that gap, a film's efficiency would be 0.6%. With so indirect a gap a real film also absorbs with a phonon's help, as silicon does, and could be far more efficient.", "Spin–orbit coupling, which is left out, narrows the least direct gap by 0.13 eV, and may move the onsets by as much."]}, "run_times": {"this_property": ["HSE06 single point with band energies (20 atoms, 16 k-points, bands at 5 k-points): 28 s on 32 vCPUs (AMD EPYC).", "r²SCAN+rVV10 single point with independent-particle optics, 2 runs (20 atoms, 40 k-points): 49 s (1 k-point for the optics, 42 empty bands) and 15 min (96 empty bands) on 4 vCPUs (AMD EPYC).", "Together these used 78 vCPU-minutes."]}}